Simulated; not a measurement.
{"formula": "HfPtCu4", "space_group": "F-43m", "property": "plasma frequency and Fermi velocity", "method": {"name": "r²SCAN", "program": "The DFT code and BoltzTraP2 26.3.1", "known_error": "In our tests on 28 metals, its plasma frequencies missed the measured ones by 13% in the median and were mostly too high, most of all in the magnets Fe and FeSn, at 1.7 and 2.6 times the measured."}, "notes": ["BoltzTraP2 interpolated the bands from 1440 irreducible k-points. The sums over the Fermi surface are at 300 K, without spin–orbit coupling. The plasma frequency is Drude's, unscreened. All electrons are taken to have one mean free path λ, which isn't calculated. Correlations that make electrons heavier are left out."], "values": {"plasma_frequency_eV": 2.93, "rms_fermi_velocity_1e5_m_per_s": 4.13, "resistivity_times_mean_free_path_1e-16_ohm_m2": 26.9}, "structure": {"cell": {"a": 6.824}, "sites": [["Hf", "4a", 0, 0, 0], ["Pt", "4c", 0.25, 0.25, 0.25], ["Cu", "16e", 0.6245, 0.6245, 0.6245]], "relaxed_in": "r²SCAN", "starting_structure": "a calculated one from the Alexandria database"}, "ground_state": {"method": "r²SCAN", "program": "dft", "energy_above_hull_meV_per_atom": 0, "magnetic_order": "none"}, "notes_on_the_results": {"notes": ["On their own k-mesh, these sums have 0.26 states per eV and atom at the Fermi level."]}, "run_times": {"this_property": ["r²SCAN single point with band energies, 7 runs (6 atoms, 8×8×8 k-mesh): from 13 s (bands at 45 k-points) to 40 s (bands at 320 k-points) on 4 vCPUs (AMD EPYC), summing to 3.1 min.", "r²SCAN single point with band energies, 3 runs (6 atoms, 8×8×8 k-mesh): from 16 s to 17 s (both of those: bands at 720 k-points) on 16 vCPUs (AMD EPYC), summing to 50 s.", "BoltzTraP2, band interpolation and Boltzmann transport, 5 runs (6 atoms, 3 bands): from 5 s (45 irreducible k-points) to 35 s (1,440 irreducible k-points) on 4 vCPUs (AMD EPYC), summing to 65 s.", "Together these used 30 vCPU-minutes."]}}